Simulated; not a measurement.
{"formula": "Ca4IrGa", "space_group": "C2/c", "property": "Mössbauer parameters", "of": {"nucleus": "193Ir"}, "method": {"name": "r²SCAN", "program": "dft", "known_error": "These runs use's own PAW data, which differ from the ground state's."}, "notes": ["Spin–orbit coupling is left out, which can move the gradients at and beside Ir. In our tests it moved some heavy elements' by next to nothing, and Bi's in Bi₂Se₃ by over half."], "structure": {"cell": {"a": 9.097, "b": 13.551, "c": 6.167, "beta": 116.58}, "sites": [["Ca", "8f", 0.1175, 0.1703, 0.0758], ["Ca", "8f", 0.2108, 0.4349, 0.3094], ["Ir", "4e", 0, 0.002, 0.25], ["Ga", "4e", 0, 0.6347, 0.25]], "relaxed_in": "r²SCAN", "starting_structure": "a calculated one from the Alexandria database"}, "values": {"sites": {"Ir": {"isomer_shift_mm_per_s": 1.74, "quadrupole_splitting_mm_per_s": -5.85, "Vzz_1e21_V_per_m2": -37.9, "asymmetry": 0.0, "Vzz_axis": "along c (towards a neighbouring Ir)"}}}, "ground_state": {"method": "r²SCAN", "program": "dft", "energy_above_hull_meV_per_atom": 26, "magnetic_order": "none"}, "notes_on_the_results": {"notes": ["The parameters are for atoms at rest. Velocities are for the γ ray of 73 keV. The splitting has the sign of eQVzz, for the ground level's tabulated quadrupole moment Q of +751 mb (Stone, IAEA, INDC(NDS)-0833, 2021).", "By Löwdin's projections in the DFT code, Ir's d orbitals hold 8.36 electrons, and dxy + dx²−y² − (dxz + dyz)/2 − dz² is +0.13, with z along the axis of Vzz. These counts move charge from anions to cations, so they compare only between sites with like neighbours, and to about 0.03 electron. A positive imbalance makes Vzz more positive, but uneven p orbitals, which aren't counted, often outweigh it.", "The isomer shift is against Ir metal, from the density at the nucleus by a straight line that is fitted to the measured shifts of 7 sites. So few sites make the known error itself unsure, and five of them are complex ions, which we calculated in salts of our own choice."]}, "run_times": {"this_property": ["r²SCAN single point with electric field gradients (12 atoms, 576 k-points): 3.6 min on 4 vCPUs (Intel Xeon).", "r²SCAN single point with electric field gradients on a coarser k-mesh as a check (12 atoms, 288 k-points): 2.1 min on 4 vCPUs (Intel Xeon).", "r²SCAN single point (12 atoms, 288 k-points): 25 s on 16 vCPUs (AMD EPYC).", "Together these used 29 vCPU-minutes."]}}